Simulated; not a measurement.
{"formula": "Sr2Sb2O2Se3", "space_group": "C2/m", "property": "point defect", "of": {"defect": "N on O's site"}, "method": {"name": "r²SCAN supercell at one k-point, searched from several starting structures in PBEsol, corrected for its size, and set against HSE06's band edges", "program": "VASP 6.6.1, with our DFT code for the band edges and the permittivity, and pydefect 0.10.1 for the correction", "known_error": "Twenty-four acceptors' levels were 0.26 eV from measured ones on average, and mostly too deep; formation energies were 0.5 eV off for Schottky and Frenkel pairs, nearly all in halides, and a like calculation of neutral oxygen vacancies was 0.8 eV off."}, "notes": ["Charges from +1 to −1 were calculated, in a supercell of 54 atoms whose images lie 10.1 Å apart. There, at one mean-value k-point, away from Γ, VASP relaxed ten defect structures with PBEsol, and then, with r²SCAN, the best at each charge that the defect held. A relaxation stops, often at its first step in the second functional, once it is predicted to gain under 4 meV more in the first or 8 meV in the second, and that gain is counted. One that runs out of steps may have up to 50 meV left. The size correction (after Kumagai and Oba) uses a static permittivity taken as 9 to over 200 by axis. In our DFT code's perturbation theory with r²SCAN a polar vibration is imaginary, at 20i cm⁻¹, so the crystal has no static permittivity of its own, and that vibration is taken as real and very soft.", "N₂ and O₂ are taken as no richer than at 1000 K and 1 bar, and all else is at 0 K.", "Only the nearest neighbours are listed, so longer bonds may be left out.", "The remaining notes are on the crystal's structure and ground state.", "A measured crystal that otherwise matches it is reported with a distortion to a lower symmetry, which the calculated one lacks."], "caution": "Some of these results are doubtful; see the notes after them.", "structure": {"cell": {"a": 13.393, "b": 4.036, "c": 9.559, "beta": 123.41}, "sites": [["Sr", "4i", 0.1022, 0, 0.3938], ["Sb", "4i", 0.3082, 0, 0.8553], ["O", "4i", 0.3137, 0, 0.6547], ["Se", "2a", 0, 0, 0], ["Se", "4i", 0.3686, 0, 0.2966]], "relaxed_in": "r²SCAN", "starting_structure": "a measured one from the Crystallography Open Database"}, "values": {"host_band_gap_eV": 1.16, "stable_charges": [0, -1], "transition_levels": [{"charges": "0/-1", "above_valence_band_eV": 0.0, "below_conduction_band_eV": 1.16, "kind": "shallow acceptor"}], "formation_energy_with_fermi_level_at_valence_band_top_eV": {"0": 3.01, "-1": 3.01}, "formation_energy_with_fermi_level_in_mid_gap_eV": 2.43, "growth_for_these_energies": {"favours_the_defect": "most", "chemical_potentials_from_elements_at_0_K_eV": {"N": -1.03, "O": -2.54}, "in_equilibrium_with": ["N₂ gas at 1000 K and 1 bar", "elemental Sb", "solid SrSe from the Materials Project", "solid Sr₃Sb₄Se₉ (structure by analogy)"]}}, "ground_state": {"method": "r²SCAN", "program": "our DFT code", "energy_above_hull_meV_per_atom": 0, "magnetic_order": "none"}, "notes_on_the_results": {"notes": ["By its imaginary polar vibration the perfect crystal would distort at 0 K, and these numbers are for the undistorted form.", "Aligned by the mean electrostatic potential, HSE06's valence-band top lies 0.16 eV below r²SCAN's, and its conduction-band bottom 0.07 eV above r²SCAN's, whose gap is 0.93 eV with the supercell's settings. These values leave out spin–orbit coupling, which narrows the ground state's gap by 0.06 eV. Unless it is said below, a deep level stays put while those edges move, so its depth changes by that edge's shift.", "The level (0/−1) is shallow: no deeper state of its hole was found by a search that began in PBEsol, and a hydrogen-like model with a calculated band mass of 0.37 free-electron masses binds it by under 0.01 eV.", "At a charge of −1, it has 1 Sb at 1.91 Å and 3 Sr at 2.45 to 2.49 Å, where O had 1 Sb at 1.96 Å and 3 Sr at 2.48 to 2.54 Å.", "With the Fermi level at the valence-band top, the formation energy is 4.95 eV at a charge of +1. By these runs that charge is never stable, and in a larger cell the defect may not keep it.", "The remaining notes are on the crystal's structure and ground state.", "The crystal's relaxation began in space group P2_1/c with 18 atoms in the primitive cell, and ended within 0.03 Å of the higher symmetry of space group C2/m.", "Without spin–orbit coupling, a narrow gap in r²SCAN of a compound of Sb, Te, Hg or Tl can be too wide as well as too narrow."]}, "run_times": {"this_property": ["Our DFT code, r²SCAN single point (9 atoms, 48 k-points): 10 s on 4 vCPUs (Intel Xeon).", "Our DFT code, HSE06 single point with band energies (9 atoms, 81 k-points, bands at 6 k-points): 98 s on 16 vCPUs (AMD EPYC).", "Our DFT code, r²SCAN single point with band energies (9 atoms, 108 k-points, bands at 4 k-points): 15 s on 4 vCPUs (Intel Xeon).", "Our DFT code, r²SCAN DFPT Γ-point phonons, permittivity and Born charges with their ground state (9 atoms, 108 k-points, 375-point k-mesh for the density and further k-points of its own for the field's response): 1.9 min on 16 vCPUs (AMD EPYC).", "Our DFT code, r²SCAN DFPT Γ-point phonons with their ground state (9 atoms, 432 k-points): 68 s on 16 vCPUs (AMD EPYC).", "pydefect, finite-size charge corrections, 10 runs: 2 to 5 s each on 4 vCPUs, summing to 31 s.", "Its runs, timed or not, include those on the perfect crystal, and any on an element, but not those behind its hull of competing phases."]}}